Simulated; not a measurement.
{"formula": "Y2Ti2O7", "space_group": "C2/m", "property": "electric field gradients and quadrupole couplings", "method": {"name": "r²SCAN", "program": "dft", "known_error": "In our tests on 74 crystals, 83 quadrupole couplings of various elements lay typically 10% from the measured ones, and within 25% four times in five, though small ones can be far off."}, "notes": ["The gradients are for atoms at rest. Vzz is the tensor's principal value of largest size. A coupling is the size of eQVzz/h, for the isotope's tabulated quadrupole moment Q (Stone, IAEA, INDC(NDS)-0833, 2021). A site's number counts its element's sites in the structure's order.", "The remaining notes are on the crystal's structure and ground state.", "In a wide-gap oxide of Ti, V, Nb, Ta, Mo or W, the gap in r²SCAN is typically 0 to 15% below the measured edge of absorption, by our tests."], "caution": "Some of these results are doubtful; see the notes after them.", "values": {"sites": {"Y": {"Vzz_1e21_V_per_m2": 5.83, "asymmetry": 0.95}, "Ti": {"Vzz_1e21_V_per_m2": 3.07, "asymmetry": 0.33, "Vzz_axis": "towards a neighbouring O", "isotope": "49Ti", "quadrupole_coupling_size_MHz": 18.4, "highest_NQR_line_MHz": 3.89}, "O1": {"Vzz_1e21_V_per_m2": 1.6, "asymmetry": 0.08, "isotope": "17O", "quadrupole_coupling_size_MHz": 0.99, "highest_NQR_line_MHz": 0.296}, "O2": {"Vzz_1e21_V_per_m2": 1.05, "asymmetry": 0.59, "isotope": "17O", "quadrupole_coupling_size_MHz": 0.65, "highest_NQR_line_MHz": 0.184}, "O3": {"Vzz_1e21_V_per_m2": -1.16, "asymmetry": 0.61, "isotope": "17O", "quadrupole_coupling_size_MHz": 0.721, "highest_NQR_line_MHz": 0.204}}}, "structure": {"cell": {"a": 6.768, "b": 9.361, "c": 5.218, "beta": 101.17}, "sites": [["Y", "4g", 0, 0.3098, 0], ["Ti", "4i", 0.2449, 0, 0.4027], ["O", "2c", 0, 0, 0.5], ["O", "4i", 0.4219, 0, 0.7226], ["O", "8j", 0.2337, 0.1626, 0.2082]], "relaxed_in": "r²SCAN", "starting_structure": "a calculated one from the Alexandria database"}, "ground_state": {"method": "r²SCAN", "program": "dft", "energy_above_hull_meV_per_atom": 43, "magnetic_order": "none"}, "notes_on_the_results": {"notes": ["Where the asymmetry is near 1, Vzz's sign and axis say little.", "The remaining notes are on the crystal's structure and ground state.", "The crystal lies 43 meV per atom above another structure of this formula, one built by analogy with a form of Nd₂Ti₂O₇, in space group P2_1.", "Another structure of this formula, a measured one (COD 4030878) in space group Fd-3m, lies 34 meV per atom below the crystal."]}, "run_times": {"this_property": ["r²SCAN single point with electric field gradients (11 atoms, 240 k-points): 13 s on 4 vCPUs (AMD EPYC)."]}}